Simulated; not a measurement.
{"formula": "Ca2Ir3PtSi4", "space_group": "P-4m2", "property": "electric field gradients and quadrupole couplings", "method": {"name": "r²SCAN", "program": "dft", "known_error": "These runs use's own PAW data, which differ from the ground state's."}, "notes": ["The gradients are for atoms at rest. Vzz is the tensor's principal value of largest size. A coupling is the size of eQVzz/h, for the isotope's tabulated quadrupole moment Q (Stone, IAEA, INDC(NDS)-0833, 2021). A site's number counts its element's sites in the structure's order.", "Spin–orbit coupling is left out, which can move the gradients at and beside Ir and Pt. In our tests it moved some heavy elements' by next to nothing, and Bi's in Bi₂Se₃ by over half.", "We haven't compared a gradient at Pt with measurement, so the known error doesn't cover it."], "caution": "Some of these results are doubtful; see the notes after them.", "structure": {"cell": {"a": 4.081, "c": 10.094}, "sites": [["Ca", "2g", 0, 0.5, 0.2543], ["Ir", "1a", 0, 0, 0], ["Ir", "2g", 0, 0.5, 0.6281], ["Pt", "1b", 0.5, 0.5, 0], ["Si", "1c", 0.5, 0.5, 0.5], ["Si", "1d", 0, 0, 0.5], ["Si", "2g", 0, 0.5, 0.8662]], "relaxed_in": "r²SCAN", "starting_structure": "a calculated one from the Alexandria database"}, "values": {"sites": {"Ca": {"Vzz_1e21_V_per_m2": 1.69, "asymmetry": 0.13, "isotope": "43Ca", "quadrupole_coupling_size_MHz": 1.67, "highest_NQR_line_MHz": 0.357}, "Ir1": {"Vzz_1e21_V_per_m2": 1.81, "asymmetry": 0.0, "Vzz_axis": "along c", "isotope": "191Ir", "quadrupole_coupling_size_MHz": 35.7, "highest_NQR_line_MHz": 17.8}, "Ir2": {"Vzz_1e21_V_per_m2": -12.6, "asymmetry": 0.15, "Vzz_axis": "along c (towards a neighbouring Si)", "isotope": "191Ir", "quadrupole_coupling_size_MHz": 248, "highest_NQR_line_MHz": 125}, "Pt": {"Vzz_1e21_V_per_m2": 9.57, "asymmetry": 0.0}, "Si1": {"Vzz_1e21_V_per_m2": -2.2, "asymmetry": 0.0}, "Si2": {"Vzz_1e21_V_per_m2": -2.3, "asymmetry": 0.0}, "Si3": {"Vzz_1e21_V_per_m2": -2.79, "asymmetry": 0.57}}}, "ground_state": {"method": "r²SCAN", "program": "dft", "energy_above_hull_meV_per_atom": 69, "magnetic_order": "none"}, "notes_on_the_results": {"notes": ["At Ir1, a coarser mesh of k-points changes the gradient by 16%.", "By Löwdin's projections in the DFT code, Ir1's d orbitals hold 8.12 electrons, and dxy + dx²−y² − (dxz + dyz)/2 − dz² is −0.19, with z along the axis of Vzz; Ir2's d orbitals hold 8.19 electrons, and dxy + dx²−y² − (dxz + dyz)/2 − dz² is +0.03, with z along the axis of Vzz. These counts move charge from anions to cations, so they compare only between sites with like neighbours, and to about 0.03 electron. A positive imbalance makes Vzz more positive, but uneven p orbitals, which aren't counted, often outweigh it.", "The gradient at Pt is what is left of large parts that cancel.", "The gradient at Ir1 and Ir2 is less sure than the known error says.", "At Ca, Pt, Si1, Si2 and Si3, a coarser mesh of k-points may change the gradient by up to a quarter, or by 0.04 × 10²¹ V/m² where it is small."]}, "run_times": {"this_property": ["r²SCAN single point with electric field gradients (10 atoms, 2,312 k-points): 66 s on 4 vCPUs (Intel Xeon).", "r²SCAN single point with electric field gradients on a coarser k-mesh as a check (10 atoms, 1,152 k-points): 67 s on 4 vCPUs (Intel Xeon).", "r²SCAN single point (10 atoms, 576 k-points): 32 s on 4 vCPUs (AMD EPYC).", "Together these used 11 vCPU-minutes."]}}